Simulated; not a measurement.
{"formula": "La3Au3Bi4", "space_group": "I-43d", "property": "lattice thermal conductivity", "of": {"temperature_K": 600}, "method": {"name": "the phonons' Boltzmann equation with three-phonon, four-phonon and isotope scattering, and wave-like tunnelling between branches, on forces from r²SCAN+rVV10", "program": "The DFT code, phono3py 4.13 and FourPhonon 1.3, with our own scripts for the force constants", "known_error": "In our test of r²SCAN near 300 K on 44 crystals that are bonded in three dimensions, it lay typically 13% above single crystals' measured values and 50% above polycrystals', and one in ten was off by a factor of 2."}, "notes": ["The crystal is taken as perfectly ordered, and any mixing of its elements on one kind of site, as in a solid solution, would usually lower the conductivity, and greatly if their masses differ widely.", "The conductivity is a mean over directions, for the perfect lattice as it is at 0 K, whether or not that survives to this temperature.", "The force constants were fitted to the forces in 50 randomly displaced supercells, with Born charges found by perturbation theory with r²SCAN.", "The strongest bonds set the cubic forces' share, which says little of a loosely held atom.", "The carriers' medians are weighted by the heat that each mode carries, and that of the free path needn't be the product of the other two. These medians follow whichever modes still carry the heat, so more scattering can raise them.", "Branches are counted from the lowest at each wavevector.", "The phonons' mesh has 343 wavevectors, and a listed mode's share of the heat is that of all its equivalent wavevectors together. The modes nearest Γ also stand for the longer waves that the mesh misses, so their shares, and those of the lowest frequencies, depend on the mesh.", "Tunnelling between branches is in the conductivity, and is left out of the shares of the heat and of the medians.", "The grains' walls are taken to scatter every phonon.", "Wavevectors q are in the reciprocal axes of the conventional cell.", "The vibrations are calculated without spin–orbit coupling, which can shift them with such heavy atoms.", "The remaining notes are on the crystal's structure and ground state.", "The ground state's band edges weren't searched for again with spin–orbit coupling, so its gap with that may be too wide. The ground state's two gaps alone don't show whether spin–orbit coupling has inverted the bands.", "Without spin–orbit coupling, the gap in r²SCAN+rVV10 of a compound of Pb, Bi or Po can be far wider than the real one, as it is in PbTe and Bi₂Te₃.", "With spin–orbit coupling a gap in r²SCAN+rVV10 is usually too narrow, unless the bands are inverted, so it needn't be nearer the real one than the gap without."], "structure": {"cell": {"a": 10.334}, "sites": [["La", "12a", 0.375, 0, 0.25], ["Au", "12b", 0.875, 0, 0.25], ["Bi", "16c", 0.0874, 0.0874, 0.0874]], "relaxed_in": "r²SCAN+rVV10", "starting_structure": "a calculated one from the Materials Project"}, "values": {"conductivity_W_per_m_K": 0.83, "isotopically_pure_conductivity_W_per_m_K": 0.83, "conductivity_in_100_nm_grains_W_per_m_K": 0.63, "frequency_below_which_heat_is_carried_in_100_nm_grains_cm-1": {"50%": 29, "90%": 58}, "percent_of_heat_by_the_lowest_three_branches_in_100_nm_grains": 81, "lattice_thermal_diffusivity_mm2_per_s": 0.55, "isochoric_heat_capacity_MJ_per_m3_K": 1.5, "heat_carriers": {"median_free_path_nm": 29, "median_speed_km_per_s": 1.7, "median_lifetime_ps": 12, "percent_of_heat_capacity_that_carries_half_the_heat": 0.38}, "frequency_below_which_heat_is_carried_cm-1": {"50%": 24, "90%": 50}, "percent_of_heat_by_frequency_cm-1": {"0 to 20": 28, "20 to 30": 38, "30 to 40": 18, "40 to 50": 7, "50 to 60": 4, "60 to 70": 0, "70 to 80": 1, "over 80": 5}, "percent_of_heat_by_branch": {"1": 30, "2": 24, "3": 32, "4": 1, "5": 1, "6": 2, "7 to 60": 11}, "modes_that_carry_the_most_heat": [{"branch": 3, "at": "q = (1/7, 1/7, 0)", "equivalent_wavevectors": 12, "frequency_cm-1": 22, "speed_km_per_s": 3.2, "lifetime_ps": 21, "percent_of_heat": 15.3}, {"branch": 1, "at": "q = (1/7, 1/7, 0)", "equivalent_wavevectors": 12, "frequency_cm-1": 11, "speed_km_per_s": 1.7, "lifetime_ps": 58, "percent_of_heat": 11.6}, {"branch": 2, "at": "q = (1/7, 1/7, 0)", "equivalent_wavevectors": 12, "frequency_cm-1": 12, "speed_km_per_s": 1.9, "lifetime_ps": 37, "percent_of_heat": 8.7}, {"branch": 3, "at": "q = (2/7, 1/7, 1/7)", "equivalent_wavevectors": 24, "frequency_cm-1": 37, "speed_km_per_s": 2.9, "lifetime_ps": 10, "percent_of_heat": 8.6}, {"branch": 1, "at": "q = (2/7, 1/7, 1/7)", "equivalent_wavevectors": 24, "frequency_cm-1": 20, "speed_km_per_s": 1.6, "lifetime_ps": 17, "percent_of_heat": 4.6}, {"branch": 3, "at": "q = (2/7, 0, 0)", "equivalent_wavevectors": 6, "frequency_cm-1": 30, "speed_km_per_s": 3.0, "lifetime_ps": 17, "percent_of_heat": 4.4}, {"branch": 2, "at": "q = (2/7, 1/7, 1/7)", "equivalent_wavevectors": 24, "frequency_cm-1": 20, "speed_km_per_s": 1.7, "lifetime_ps": 13, "percent_of_heat": 3.5}, {"branch": 1, "at": "q = (3/7, 2/7, 1/7)", "equivalent_wavevectors": 48, "frequency_cm-1": 29, "speed_km_per_s": 1.4, "lifetime_ps": 10.0, "percent_of_heat": 3.3}], "heat_capacity_weighted_anharmonic_linewidth_percent_of_frequency": 3.2, "cubic_forces_at_classical_thermal_displacements_percent_of_harmonic": 28, "four_phonon_percent_of_heat_carrying_phonons_scattering": 8, "tunnelling_percent_of_conductivity": 16}, "ground_state": {"method": "r²SCAN+rVV10", "program": "dft", "energy_above_hull_meV_per_atom": 0, "magnetic_order": "none"}, "notes_on_the_results": {"notes": ["The conductivity would be 7% higher without four-phonon scattering, and unchanged in the relaxation-time approximation.", "Our own correction for the longest sound waves, which phono3py's mesh samples poorly, gives 16% of the conductivity.", "Tunnelling isn't calculated again for the mean values without four-phonon scattering, with one isotope of each element and in grains, but is held at 0.14 W/(m K).", "By the fitted force constants, the lowest optical mode at Γ is 45 cm⁻¹, with 59% of its kinetic energy on Au, 25% on Bi and 16% on La; and the lowest mode of the waves that double the cell, at N, is 35 cm⁻¹, moving the atoms mostly across the wavevector, with 42% of its kinetic energy on Au, 38% on Bi and 20% on La. Under 40 cm⁻¹ the fit can be off by tens of cm⁻¹, and can hide a weak instability.", "A separate calculation of its harmonic spectrum, by frozen waves, found no imaginary mode at its own wavevectors."]}, "run_times": {"this_property": ["Drawing of randomly displaced supercells: 2 s on 4 vCPUs (AMD EPYC).", "r²SCAN+rVV10 single point, 54 runs: from 20 s (60 atoms, 4 k-points) to 3.5 min (100 atoms, 12 k-points) on 16 vCPUs (AMD EPYC), summing to 49 min.", "r²SCAN DFPT permittivity and Born charges with their ground state (20 atoms, 5×5×5 k-mesh, further k-points of its own for the field's response): 3.4 min on 16 vCPUs (AMD EPYC).", "phono3py and FourPhonon, phonon Boltzmann transport with three-phonon scattering and randomly sampled four-phonon processes, after a fit of force constants to given forces (20 atoms, 343 three-phonon q-points): 85 s on 16 vCPUs (Intel Xeon).", "Together these used 14 vCPU-hours."]}}